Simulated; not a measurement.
{"material": "amorphous Si₃N₄", "defect": "Mg in place of Si", "method": "These results are calculated by density functional theory, in the hybrid HSE06 unless a key names another functional. The film is modelled by 6 periodic cells, with no surface, which were chosen from 32 for a low energy, a wide gap and few dangling bonds. First learned NEP potentials quenched them from the melt at about 20 K/ps and a chosen density, with springs against gas molecules, and the learned PET-MAD-S 1.6 annealed those. r²SCAN then aged each by keeping whichever of over 100 local disturbances lowered it, and r²SCAN+rVV10 relaxed it to zero stress. Plain r²SCAN then relaxed its atoms once more. Each site is a random Si atom of a cell. The film only relaxes about the defect, and isn't melted or annealed with it, so an impurity that was there during growth may be bonded otherwise. Our plane-wave PAW DFT code relaxed each charge at fixed volume and spin, first in r²SCAN (500 eV) from distorted starts and from the neighbouring charges' structures, and then in HSE06 (450 eV) from the best of those, at Γ. Spin–orbit coupling and zero-point motion are left out. Charged cells have Kumagai and Oba's correction, and vertical levels that of Gake et al., both in our own code, with the film's dielectric constants from perturbation theory in r²SCAN, at Γ in one to three of its cells. A carrier that is trapped away from the defect gets a point charge of its own, even in a neutral cell. Where such a neutral has one pair and no spin, the defect's point charge is shifted by the dipole of the ions' moves. With a distant carrier the correction is rough, and can be off by more than the error stated below.", "known_error": "In our tests, mostly on vacancies, H and main-group guests in oxides and nitrides, a site's thermodynamic level in HSE06 moved by 0.05 eV in VASP at the same structures (root mean square), by 0.2 in a cell four times as large, and by 0.2 with 60% more starts, which moved a mean of six sites by 0.1. Most hardly moved, and a few by 1 eV or more. Those starts moved HSE06's vertical levels by 0.4 eV, and formation energies in both HSE06 and r²SCAN by 0.2, apart from two sites in Si₃N₄. Where we compared them, HSE06's gaps of such cells lay from about 1.5 eV under measured ones (SiO₂ and AlN) to about 1 over (Nb₂O₅), so whether a level near an edge is in a real film's gap isn't settled.", "check_against_measurements": "We found no measured level of an identified defect in an amorphous nitride. In HSE06, eleven vertical levels in amorphous oxides were 0.9 eV from measured absorption, photoemission and detrapping energies (root mean square), which misses our bar of 0.6, though an absorption also has the attraction that these leave out. The error in a change was 1.2 eV, against 2.1 for predicting none. HSE06's thermodynamic levels in two silicate glasses failed against redox potentials in melts: under 80% of pairs were in order, and changes were worse than predicting none. A melt compensates each charge and these cells don't, and the errors follow the defect's charge, by about 1 eV for each unit.", "definitions": "A level is the Fermi level at which two relaxed charges are equal in energy, whatever barrier lies between them. A vertical level keeps the atoms of its first charge, and has no attraction between electron and hole. Each method's edges are its own highest filled and lowest empty levels of the same cell with nothing added. They can be tail states, and they and the film's own traps can lie on the miscoordinated atoms that a fast quench leaves. U is the level at which a charge gains an electron less that at which it loses one. It is given only at sites where every carrier is on or beside the defect, and the spin on the Mg changes in both steps with no bond between anions made or broken, so its mean needn't be the difference of the mean levels. A carrier counts as spread if under about half of it lies in a sphere of 15 atoms' volume. So small a cell can't hold a shallow, hydrogen-like state. A state with no unpaired electron is spin-restricted. Each method has its own state of each charge, which is the lowest that it found before any correction, except that one with a spread carrier has to be 0.7 eV lower to count, and one with a carrier trapped elsewhere 0.5 eV. Charges that weren't tried can be lower, as the film itself can trap further carriers. A bond is any contact within 0.45 Å of the covalent radii's sum that no third atom bridges at over 80°. But two cations, or two anions, that have two N or O neighbours in common count as bonded only if they share a filled orbital near the gap. Formation energies have the Fermi level at the method's own valence edge, and exchange atoms with hcp Mg and Si. They leave out what the glass itself gained, where undoing the defect shows a gain. If the Mg held all the change, its formal valence would be the charge plus 4. An atom's spin or share is that in its Voronoi cell. Where a state lists contacts between the film's cations, two that have an N or O neighbour in common appear only if they share a filled orbital near the gap. A real bond can be missing from that list.", "charges_tried": ["0", "−1", "−2"], "site": "6 of 6", "place_angstrom": [5.44, 9.52, 8.44], "bonds_of_the_Si_that_was_there_in_r2scan": "N at 1.70, N at 1.73, N at 1.74, N at 1.94 Å", "the_host_cells_atoms_by_number_of_bonds_in_r2scan": {"N": {"2": 1, "3": 60, "4": 3}, "Si": {"4": 46, "5": 2}}, "structure_before_relaxing_made_from_the_r2scan_host": {"lattice_angstrom": [[10.866, -0.088, 0.295], [-0.088, 10.494, 0.04], [0.295, 0.04, 10.724]], "positions_angstrom": {"N1": [0.56, 8.47, 8.02], "N2": [6.77, 1.31, 4.65], "N3": [5.46, 4.02, 6.15], "N4": [11.08, 0.32, 6.67], "N5": [6.6, 5.44, 7.87], "N6": [0.58, 2.93, 6.94], "N7": [1.44, 10.17, 0.39], "N8": [7.88, 6.0, 10.3], "N9": [8.5, 2.17, 2.71], "N10": [9.16, 0.1, 4.57], "N11": [7.4, 5.54, 5.11], "N12": [8.8, 4.0, 6.97], "N13": [10.14, 1.67, 0.5], "N14": [2.56, 9.46, 6.2], "N15": [0.53, 8.18, 5.36], "N16": [10.78, 8.97, 2.85], "N17": [2.85, 3.93, 5.92], "N18": [7.27, 5.29, 2.46], "N19": [3.77, 9.6, 8.88], "N20": [6.74, 8.08, 8.52], "N21": [9.9, 2.83, 4.82], "N22": [2.49, 5.02, 10.79], "N23": [3.82, 8.86, 0.98], "N24": [2.73, 0.16, 2.77], "N25": [8.17, 10.1, 2.03], "N26": [4.64, 6.51, 2.17], "N27": [5.17, 9.72, 3.69], "N28": [9.37, 2.07, 8.68], "N29": [5.74, 4.02, 1.01], "N30": [5.74, 1.39, 2.04], "N31": [5.2, 10.49, 7.02], "N32": [3.22, 2.82, 1.86], "N33": [2.08, 2.42, 10.16], "N34": [2.97, 1.57, 7.5], "N35": [4.16, 4.04, 8.75], "N36": [0.48, 3.46, 2.01], "N37": [10.99, 0.88, 2.86], "N38": [0.36, 0.39, 8.91], "N39": [8.87, 3.8, 0.54], "N40": [10.94, 6.4, 10.22], "N41": [3.0, 8.14, 3.52], "N42": [2.31, 6.0, 8.01], "N43": [2.71, 6.46, 5.18], "N44": [4.73, 4.79, 3.91], "N45": [5.19, 7.09, 4.96], "N46": [8.89, 6.88, 6.83], "N47": [2.33, 7.55, 10.11], "N48": [9.02, 7.32, 1.6], "N49": [9.65, 6.61, 4.09], "N50": [7.03, 9.1, 5.88], "N51": [7.68, 1.71, 10.8], "N52": [6.64, 2.66, 8.36], "N53": [9.05, 9.47, 7.54], "N54": [0.88, 6.53, 1.98], "N55": [0.31, 5.39, 5.89], "N56": [9.08, 8.6, 9.98], "N57": [6.46, 8.27, 0.68], "N58": [6.57, 10.36, 9.38], "N59": [4.82, 1.87, 10.21], "N60": [4.96, 6.52, 9.99], "N61": [7.26, 7.85, 3.43], "N62": [4.25, 1.96, 4.33], "N63": [1.7, 2.18, 4.42], "N64": [8.2, 1.24, 6.52], "Si65": [0.89, 9.34, 6.56], "Si66": [2.95, 9.13, 10.43], "Si67": [10.32, 6.74, 5.67], "Si68": [1.88, 3.47, 0.88], "Si69": [6.73, 0.32, 6.06], "Si70": [2.07, 5.41, 6.33], "Si71": [3.76, 9.37, 2.68], "Si72": [5.75, 5.49, 5.22], "Si73": [10.85, 1.45, 8.01], "Si74": [4.27, 3.53, 5.05], "Si75": [6.41, 1.53, 9.67], "Si76": [9.79, 2.87, 1.7], "Si77": [5.62, 3.99, 7.84], "Si78": [1.17, 6.35, 0.41], "Si79": [3.48, 2.45, 9.13], "Si80": [1.11, 10.22, 2.11], "Si81": [9.62, 10.22, 3.07], "Si82": [3.46, 5.54, 9.41], "Si83": [9.39, 6.96, 10.65], "Si84": [1.24, 7.14, 8.8], "Si85": [6.53, 6.42, 9.26], "Si86": [8.01, 6.3, 3.68], "Si87": [8.48, 1.75, 4.43], "Si88": [5.54, 5.07, 2.37], "Si89": [2.92, 1.78, 3.28], "Si90": [7.44, 4.7, 0.83], "Si91": [7.69, 8.43, 1.91], "Si92": [6.12, 8.46, 4.52], "Si93": [4.84, 7.47, 0.77], "Si94": [11.19, 2.34, 3.77], "Si95": [7.95, 5.44, 6.74], "Si96": [9.18, 2.37, 10.31], "Si97": [10.43, 7.3, 2.68], "Si98": [4.79, 2.54, 1.08], "Si99": [10.35, 3.78, 6.24], "Si100": [3.87, 6.66, 3.83], "Si101": [8.17, 2.56, 7.61], "Si102": [7.41, 8.99, 9.97], "Si103": [7.93, 8.29, 7.11], "Si104": [7.45, 1.14, 1.7], "Si105": [10.16, 9.35, 8.9], "Si106": [2.25, 8.09, 5.03], "Si107": [3.48, 10.44, 7.3], "Si108": [5.49, 0.96, 3.66], "Si109": [2.04, 2.47, 6.17], "Si110": [0.99, 1.05, 10.33], "Si111": [9.46, 0.06, 6.2], "Mg112": [5.44, 9.52, 8.44]}}, "gap_in_hse06_ev": 3.91, "gap_in_r2scan_ev": 3.02, "levels": [{"charges": "0/−1", "above_valence_edge_in_hse06_ev": 1.81, "below_conduction_edge_in_hse06_ev": 2.1, "above_valence_edge_in_r2scan_ev": 0.77, "notes_on_hse06": ["Here a carrier lies mainly on the film's atoms beyond the defect's first neighbours at charge 0, in a trap that the film has anyway or that the defect made."]}, {"charges": "−1/−2", "above_valence_edge_in_hse06_ev": 0.59, "below_conduction_edge_in_hse06_ev": 3.32, "above_valence_edge_in_r2scan_ev": 0.26, "notes_on_hse06": ["Here the spin changes on the atoms beside the Mg, and hardly on the Mg itself."]}, {"charges": "0/−2", "above_valence_edge_in_hse06_ev": 1.2, "below_conduction_edge_in_hse06_ev": 2.71, "above_valence_edge_in_r2scan_ev": 0.52, "notes_on_hse06": ["Here a carrier lies mainly on the film's atoms beyond the defect's first neighbours at charge 0, in a trap that the film has anyway or that the defect made."]}], "vertical_levels": [{"from_charge": "−1", "to_charge": "−2", "above_valence_edge_in_hse06_ev": 1.59, "below_conduction_edge_in_hse06_ev": 2.32}], "states_in_hse06": [{"charge": "0", "unpaired_electrons": 0, "carriers": "some trapped elsewhere in the film", "lowest_of_the_charges_tried_at_fermi_levels": "below 1.20 eV", "formation_energy_in_r2scan_ev": 0.9, "correction_included_in_hse06_ev": 0.01, "bonds_of_the_added_Mg": "N at 2.01, N at 2.16, N at 2.17 Å", "new_bonds_between_anions": ["N51–N58 at 1.46 Å"], "trapped_pairs": [{"what": "two holes, in a new bond", "mainly_on": [{"atom": "N51", "from_the_added_atom_angstrom": 5.2, "bonds": "N at 1.46, Si at 1.72, Si at 1.75 Å"}, {"atom": "N58", "from_the_added_atom_angstrom": 3.8, "bonds": "N at 1.46, Si at 1.75, Si at 1.75 Å"}]}], "other_minima": [{"uncorrected_energy_over_this_in_hse06_ev": 1.3, "unpaired_electrons": 2}, {"uncorrected_energy_over_this_in_hse06_ev": 1.43, "unpaired_electrons": 2}, {"uncorrected_energy_over_this_in_hse06_ev": 2.12, "unpaired_electrons": 0, "carriers": "some spread over the cell"}], "unpaired_electrons_tried_in_either_method": [0, 2], "starts": {"HSE06": 5, "r²SCAN": 15}, "largest_force_ev_per_angstrom": 0.01, "relaxed_positions_of_atoms_that_moved_over_0.15_angstrom": {"N14": [2.69, 9.44, 6.28], "N19": [3.56, 9.64, 8.95], "N20": [6.86, 8.07, 8.61], "N31": [5.35, 10.93, 7.43], "N39": [8.71, 3.53, 0.51], "N50": [6.86, 9.16, 5.98], "N51": [7.73, 1.24, 10.67], "N58": [7.08, 10.75, 9.79], "N59": [4.74, 1.78, 10.01], "Si75": [5.96, 1.21, 8.92], "Si76": [9.75, 2.71, 1.67], "Si96": [9.14, 2.13, 10.27], "Si98": [4.81, 2.43, 0.91], "Si104": [7.43, 0.99, 1.69], "Si107": [3.56, 10.49, 7.49], "Mg112": [4.72, 8.11, 8.36]}}, {"charge": "−1", "unpaired_electrons": 1, "carriers": "on or beside the defect", "formation_energy_in_r2scan_ev": 1.68, "correction_included_in_hse06_ev": 0.22, "bonds_of_the_added_Mg": "N at 2.02, N at 2.06, N at 2.06, N at 2.12 Å", "atoms_with_most_spin": [{"atom": "N19", "spin": 0.8, "from_the_added_atom_angstrom": 2.1, "bonds": "Si at 1.80, Si at 1.83, Mg at 2.12 Å"}], "other_minima": [{"uncorrected_energy_over_this_in_hse06_ev": -0.31, "unpaired_electrons": 1, "carriers": "some trapped elsewhere in the film"}, {"uncorrected_energy_over_this_in_hse06_ev": 0.22, "unpaired_electrons": 1}], "unpaired_electrons_tried_in_either_method": [1], "starts": {"HSE06": 3, "r²SCAN": 9}, "largest_force_ev_per_angstrom": 0.031, "relaxed_positions_of_atoms_that_moved_over_0.15_angstrom": {"N19": [3.52, 9.68, 8.86], "N20": [6.99, 7.88, 8.56], "N31": [5.07, 10.73, 6.85], "N50": [6.94, 9.1, 6.0], "Mg112": [5.43, 9.15, 8.12]}}, {"charge": "−2", "unpaired_electrons": 0, "lowest_of_the_charges_tried_at_fermi_levels": "above 1.20 eV", "formation_energy_in_r2scan_ev": 1.94, "correction_included_in_hse06_ev": 0.83, "bonds_of_the_added_Mg": "N at 2.01, N at 2.03, N at 2.07, N at 2.10 Å", "unpaired_electrons_tried_in_either_method": [0], "starts": {"HSE06": 2, "r²SCAN": 7}, "largest_force_ev_per_angstrom": 0.032, "relaxed_positions_of_atoms_that_moved_over_0.15_angstrom": {"N19": [3.49, 9.75, 8.88], "N20": [6.97, 7.9, 8.56], "N31": [5.07, 10.69, 6.85], "Mg112": [5.36, 9.22, 8.29]}}]}